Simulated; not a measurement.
{"formula": "La2MgSnO6", "space_group": "R-3", "property": "phonon spectrum", "method": {"name": "harmonic phonons by finite displacements in r²SCAN", "program": "Our DFT code for the forces and phonopy 4.13 for the dynamical matrices, with our own scripts for the force constants, their interpolation and the sums", "known_error": "In our tests of r²SCAN, 11 of 136 crystals with a measured structure had an imaginary mode, and in 7 crystals whose lowest mode was at 20i to 73i cm⁻¹, VASP's lay within 9 cm⁻¹ of it. Those tests had phonopy's usual interpolation, and not this one, which hasn't been tested against measurement. It's least sure for the softest sound waves, which it can make too stiff or too soft, above all in layers, chains or molecules."}, "notes": ["The force constants are from frozen waves at 4 distinct wavevectors, on a superlattice that is at least 11 Å across.", "The LO–TO splitting is from Born charges and ε∞ found by perturbation theory in our DFT code with r²SCAN.", "The zone's boundary is listed only where a wave doubles the cell.", "A negative frequency is an imaginary one.", "Wavevectors q are in the reciprocal axes of the conventional cell.", "The values leave out spin–orbit coupling.", "The remaining notes are on the crystal's structure and ground state.", "The gap in r²SCAN is typically 20 to 30% too narrow, by our tests."], "caution": "Some of these results are doubtful; see the notes after them.", "structure": {"cell": {"a": 5.707, "c": 13.712}, "sites": [["La", "6c", 0, 0, 0.2501], ["Mg", "3a", 0, 0, 0], ["Sn", "3b", 0, 0, 0.5], ["O", "18f", 0.0026, 0.419, 0.2504]], "relaxed_in": "r²SCAN", "starting_structure": "a calculated one from the Alexandria database"}, "values": {"has_imaginary_modes": true, "most_imaginary_frequency_cm-1": -30, "most_imaginary_at": "Γ", "highest_frequency_cm-1": 686, "optical_frequencies_at_gamma_cm-1": [-30, -30, 69, 85, 134, 134, 182, 182, 226, 226, 262, 330, 332, 332, 350, 360, 364, 364, 420, 420, 427, 499, 499, 576, 613, 613, 683], "frequencies_at_zone_boundary_cm-1": {"q = (0, 1/2, 1)": [49, 67, 82, 101, 107, 114, 150, 156, 158, 183, 202, 224, 254, 272, 274, 326, 336, 339, 364, 368, 400, 415, 478, 513, 514, 587, 596, 609, 627, 668], "q = (1/2, 0, 1/2)": [58, 63, 80, 87, 101, 101, 117, 131, 142, 164, 195, 238, 248, 278, 299, 309, 329, 351, 361, 366, 381, 399, 501, 518, 536, 556, 559, 577, 672, 686], "q = (0, 0, 3/2)": [78, 78, 91, 91, 93, 107, 181, 181, 181, 181, 192, 245, 245, 294, 332, 332, 349, 358, 381, 381, 400, 400, 420, 451, 555, 555, 571, 571, 664, 673]}, "dispersion_cm-1": {"(ζ, 0, 0)": {"ζ = 0": [-30, -30, 0, 0, 0, 69, 85, 134, 178, 182, 182, 226, 227, 262, 330, 332, 349, 350, 360, 364, 420, 420, 427, 499, 499, 535, 576, 613, 677, 683], "ζ = 3/4*": [76, 78, 81, 89, 106, 111, 146, 153, 161, 181, 186, 239, 256, 276, 315, 324, 335, 352, 366, 373, 386, 402, 475, 487, 526, 555, 574, 597, 657, 677], "ζ = 3/2": [49, 67, 82, 101, 107, 114, 150, 156, 158, 183, 202, 224, 254, 272, 274, 326, 336, 339, 364, 368, 400, 415, 478, 513, 514, 587, 596, 609, 627, 668]}, "(ζ, ζ, 0)": {"ζ = 0": [-30, -30, 0, 0, 0, 69, 85, 134, 178, 182, 182, 226, 227, 262, 330, 332, 349, 350, 360, 364, 420, 420, 427, 499, 499, 535, 576, 613, 677, 683], "ζ = 1/24*": [-31, -18, 17, 18, 31, 71, 85, 134, 173, 181, 184, 227, 227, 263, 326, 335, 345, 353, 360, 364, 410, 420, 439, 500, 501, 535, 575, 613, 676, 683], "ζ = 1/3*": [58, 62, 76, 87, 107, 113, 134, 151, 155, 179, 205, 222, 257, 262, 277, 323, 328, 350, 359, 371, 395, 399, 505, 508, 532, 560, 572, 597, 658, 675], "ζ = 1/2": [49, 67, 82, 101, 107, 114, 150, 156, 158, 183, 202, 224, 254, 272, 274, 326, 336, 339, 364, 368, 400, 415, 478, 513, 514, 587, 596, 609, 627, 668]}, "(0, 0, ζ)": {"ζ = 0": [-30, -30, 0, 0, 0, 85, 134, 134, 182, 182, 183, 226, 226, 330, 332, 332, 337, 350, 364, 364, 420, 420, 420, 434, 499, 499, 613, 613, 647, 683], "ζ = 3/4*": [52, 52, 68, 68, 82, 100, 156, 156, 175, 184, 184, 235, 235, 311, 334, 334, 339, 365, 367, 367, 416, 416, 418, 442, 518, 518, 600, 600, 653, 681], "ζ = 3/2": [78, 78, 91, 91, 93, 107, 181, 181, 181, 181, 192, 245, 245, 294, 332, 332, 349, 358, 381, 381, 400, 400, 420, 451, 555, 555, 571, 571, 664, 673]}}, "density_of_states": {"bin_width_cm-1": 40, "percent_of_modes": [1, 8, 11, 8, 8, 4, 7, 4, 10, 10, 3, 2, 6, 5, 6, 1, 5, 1], "percent_imaginary": 0.1}, "mean_frequency_cm-1": null, "zero_point_energy_meV_per_atom": null, "vibrational_entropy_J_per_K_mol_atoms": null, "isochoric_heat_capacity_J_per_K_mol_atoms": null}, "measured": ["Measured on La2MgSnO6 (P21/c): highest zone-centre phonon 668.6 cm⁻¹ (powder, Raman)."], "ground_state": {"method": "r²SCAN", "program": "our DFT code", "energy_above_hull_meV_per_atom": 15, "magnetic_order": "none"}, "notes_on_the_results": {"notes": ["For the interpolation, each force constant, apart from the dipoles' part, which is summed by Ewald's method, is shared among its pair's periodic images, with weights that fall as the seventh power of their distance, and the shares are then adjusted to meet Born and Huang's conditions of rotational invariance and zero stress. That leaves the modes at the superlattice's own wavevectors as they were calculated.", "There are imaginary modes at 1 of the 4 wavevectors that were calculated. The lowest calculated mode is 30i cm⁻¹ at Γ. It has 73% of its kinetic energy on O and 27% on La. O moves furthest. So the crystal would distort at 0 K, unless zero-point motion prevents it. Heat can make such a structure stable, which harmonic phonons can't show.", "The optical frequencies at Γ are without the shift of the longitudinal modes, which takes none above the highest.", "The sums over the modes don't count as values, since they need every mode to be real. With every imaginary mode, which is 0.1% of all, taken as a real one of the same size, the sums over the zone give a mean frequency of 315 cm⁻¹, a zero-point energy of 58.7 meV per atom, and at 298 K an entropy of 23.0 and a heat capacity of 20.0 J/(K·mol of atoms). The lowest gap in the spectrum runs from 206 to 221 cm⁻¹.", "The dispersion's lines are in the reciprocal axes of the conventional cell, and run from Γ up to the wave that doubles the primitive cell. A point with * is interpolated, which is least sure for the lowest branches, and can make a real mode imaginary, or an imaginary one real. At ζ = 0 the longitudinal modes have their shift for that direction. A mode with * that lies below the lowest calculated one may be the interpolation's own error.", "The remaining notes are on the crystal's structure and ground state.", "The crystal lies 15 meV per atom above another structure of this formula, one from the Materials Project in space group P2_1/c."]}, "run_times": {"this_property": ["Our DFT code, r²SCAN single point, 51 runs: from 4 s (10 atoms, 4×4×4 k-mesh) to 13 s (20 atoms, 32 k-points) on 4 vCPUs (AMD EPYC), summing to 8.7 min.", "Our DFT code, r²SCAN DFPT permittivity and Born charges with their ground state (10 atoms, 4×4×4 k-mesh, further k-points of its own for the field's response): 12 s on 16 vCPUs (AMD EPYC).", "phonopy, phonon spectrum and thermal properties from given force constants (10 atoms): 2 s on 4 vCPUs (AMD EPYC).", "phonopy, phonon spectrum and thermal properties from given force constants (10 atoms): 16 s on 1 vCPU (Intel Xeon).", "phonopy, phonon density of states from given force constants (10 atoms): 5 s on 1 vCPU (Intel Xeon).", "phonopy, phonon dispersion from given force constants (10 atoms): 1 s on 1 vCPU (Intel Xeon).", "Together these used 38 vCPU-minutes."]}}